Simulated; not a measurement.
{"formula": "Na2CuSnBr6", "space_group": "R3", "property": "relaxed structure and formation energy", "method": {"name": "r²SCAN+rVV10", "program": "dft"}, "notes": ["A learned potential took the relaxation's first steps, and DFT finished it. No distortion of lower symmetry was looked for, except any that an order of spins or orbitals brings, so the crystal may be unstable against one.", "The values with spin–orbit coupling rest on a further run, with no atom moved. All the others leave it out.", "The hull is built from a list of measured and predicted phases of these elements, in the same method. Most of those were relaxed by a learned potential and then loosely by DFT, which in a few left the potential's cell as it was.", "In our tests the cohesive energies of 22 transition metals missed by 0.4 eV per atom on average, and a compound carries its elements' errors in proportion.", "The states at the Fermi level are averaged over about 0.1 eV.", "A label such as Na1 counts that element's sites, in the structure's order.", "The formation energy is relative to bcc Na, fcc Cu, grey Sn and solid Br₂.", "Our list of phases has no other structure of this formula, so none was compared.", "r²SCAN binds monovalent Cu in halides too weakly against divalent Cu and the metal, by 0.3 to 0.5 eV for each Cu atom in our tests against measurement. So it makes the real CuCl, CuBr and CuI unstable, and halides with less Cu too stable."], "caution": "Some of these results are doubtful; see the notes after them.", "structure": {"cell": {"a": 7.097, "c": 18.955}, "sites": [["Na", "3a", 0, 0, 0], ["Na", "3a", 0, 0, 0.4989], ["Cu", "3a", 0, 0, 0.6974], ["Sn", "3a", 0, 0, 0.1972], ["Br", "9b", 0.0087, 0.3836, 0.4387], ["Br", "9b", 0.0587, 0.7061, 0.2798]], "relaxed_in": "r²SCAN+rVV10", "before_relaxation": {"source": "a calculated one from the Alexandria database", "space_group": "R3", "cell": {"a": 7.255, "c": 19.262}, "sites": [["Na", "3a", 0, 0, 0], ["Na", "3a", 0, 0, 0.4988], ["Cu", "3a", 0, 0, 0.6997], ["Sn", "3a", 0, 0, 0.1992], ["Br", "9b", 0.0076, 0.3882, 0.4401], ["Br", "9b", 0.0643, 0.7103, 0.2812]]}}, "values": {"formation_energy_eV_per_atom": -1.053, "energy_above_hull_meV_per_atom": 55, "cohesive_energy_eV_per_atom": 2.93, "band_gap_eV": 0.0, "states_at_fermi_level_per_eV_per_atom": 0.22, "unenhanced_sommerfeld_coefficient_mJ_per_K2_per_mol_of_atoms": 0.51, "density_g_per_cm3": 4.26, "volume_Å3_per_atom": 27.56, "magnetic_order": "none", "formation_energy_with_spin_orbit_eV_per_atom": -1.048, "band_gap_with_spin_orbit_eV": 0.0, "states_at_fermi_level_with_spin_orbit_per_eV_per_atom": 0.22, "dimensions_of_bonding": 3, "is_polar": true, "nearest_neighbours_Å": {"Cu–Br": 2.59, "Sn–Br": 2.8, "Na–Br": 2.9}, "neighbours": {"Na1": "6 Br (3 at 2.90 and 3 at 3.02 Å) [NaBr₆ octahedron, angles 77 to 108°]", "Na2": "6 Br (3 at 2.92 and 3 at 3.02 Å) [NaBr₆ octahedron, angles 74 to 106°]", "Cu": "6 Br (3 at 2.59 and 3 at 2.64 Å) [CuBr₆ octahedron]", "Sn": "6 Br (3 at 2.80 and 3 at 2.86 Å) [SnBr₆ octahedron]", "Br1": "1 Cu at 2.59 Å, 1 Sn at 2.86 Å and 2 Na at 2.92 and 3.02 Å", "Br2": "1 Cu at 2.64 Å, 1 Sn at 2.80 Å and 2 Na at 2.90 and 3.02 Å"}, "shortest_distances_of_other_pairs_Å": {"Na–Sn": 3.74, "Na–Cu": 3.76}, "lowest_mixture_of_other_formulas": [{"formula": "Na2SnBr6", "space_group": "P2_1/c", "share_of_atoms": 0.3, "formation_energy_eV_per_atom": -1.226, "structure_is_by_analogy": true}, {"formula": "NaBr", "space_group": "Fm-3m", "share_of_atoms": 0.267, "formation_energy_eV_per_atom": -1.8, "structure_is_from": "the Materials Project"}, {"formula": "Cu3Br4", "space_group": "P-43m", "share_of_atoms": 0.233, "formation_energy_eV_per_atom": -0.405, "structure_is_from": "OQMD"}, {"formula": "SnBr2", "space_group": "Pnma", "share_of_atoms": 0.2, "formation_energy_eV_per_atom": -0.832, "structure_is_from": "the Materials Project"}], "energy_above_that_mixture_meV_per_atom": 55}, "notes_on_the_results": {"notes": ["Through its 6 Br, Na1 shares a face with 1 Sn, edges with 3 Cu, and corners with 6 Na (Na–Br–Na 120 to 122°) and 3 Sn. Through its 6 Br, Na2 shares a face with 1 Cu, edges with 3 Sn, and corners with 6 Na (Na–Br–Na 120 to 122°) and 3 Cu. Through its 6 Br, Cu shares a face with 1 Na, edges with 3 Na, and corners with 3 Na and 6 Sn. Through its 6 Br, Sn shares a face with 1 Na, edges with 3 Na, and corners with 3 Na and 6 Cu.", "No lower state came from starting with parallel or opposed spins.", "In our runs, under 1% of the halogen-rich crystals that began from a measured structure were metals without moments. So the real crystal may distort, split its valences or take moments, and have a gap, though HSE06 seldom opened one in such a metal's own structure."], "on_the_method": {"known_error": "On compounds with a large volume per atom in our tests, it missed measured formation enthalpies by 0.06 eV per atom and volumes by 1.7% on average. Its competing phases and elements may have used any of our builds. Put on one zero, their energies agreed within 0.13 meV per atom in nine of ten, but about one magnetic run in fifty ended in another state."}}, "run_times": {"relaxation_and_ground_state": ["The learned potential PET-MAD, first guess at the structure, which DFT may not use (10 atoms): 12 s on 4 vCPUs (AMD EPYC).", "r²SCAN+rVV10 single point, 5 runs (10 atoms): from 11 s (4×4×4 k-mesh, light settings) to 33 s (4×4×4 k-mesh, spin-polarised, light settings) on 4 vCPUs (Intel Xeon), summing to 1.7 min.", "r²SCAN+rVV10 single point, 4 runs: from 10 s to 13 s (both of those: 20 atoms, 32 k-points, spin-polarised, light settings) on 16 vCPUs, summing to 46 s.", "r²SCAN+rVV10 relaxation (10 atoms, 162 k-points, 5 steps): 6 s on 16 vCPUs (AMD EPYC).", "r²SCAN+rVV10 single point with band energies (10 atoms, 196 k-points, bands at 138 k-points): 16 s on 16 vCPUs (Intel Xeon).", "r²SCAN+rVV10 single point with density of states (10 atoms, 4×4×4 k-mesh, 8×8×8 k-mesh for the density of states): 12 s on 16 vCPUs (Intel Xeon).", "r²SCAN+rVV10+SOC single point with density of states (10 atoms, 4×4×4 k-mesh, 8×8×8 k-mesh for the density of states): 43 s on 16 vCPUs (Intel Xeon).", "Together these used 40 vCPU-minutes."]}}